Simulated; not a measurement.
{"formula": "W2MoS6", "space_group": "P3m1", "property": "infrared spectrum", "method": {"name": "r²SCAN+rVV10, from the harmonic vibrations at Γ and the Born charges, with the response to a field in r²SCAN", "program": "dft", "known_error": "In our tests of r²SCAN on 200 measured infrared and Raman lines of 41 crystals, half of the frequencies were within 1.6% and nine in ten within 7%, soft ones worst, but no intensity was compared with a measurement."}, "notes": ["By symmetry, the optical modes are 8A1 + 8E, seen in both Raman and infrared spectra.", "Only a few kinds of bond are examined in naming a mode's motion, so it may also stretch others.", "The lines are at their harmonic, transverse frequencies. Stability away from Γ wasn't calculated. Intensities are areas, averaged over directions and for a mole of the formula as it's written. A relative one has the largest as 100. Brackets give the direction of the field that is absorbed. Only the main shares of the kinetic energy are given.", "The values leave out spin–orbit coupling."], "caution": "Some of these results are doubtful; see the notes after them.", "values": {"infrared_active_lines": 16, "strongest_line_cm-1": 385, "its_intensity_km_per_mol": 38.5, "total_intensity_km_per_mol": 58.4, "highest_polar_longitudinal_frequency_cm-1": 473, "lines": [{"frequency_cm-1": 5, "symmetry": "E (⊥ c)", "relative_intensity": 0, "raman_active": true, "kinetic_energy": "W 36%, S 33%, Mo 31%"}, {"frequency_cm-1": 22, "symmetry": "E (⊥ c)", "relative_intensity": 0, "raman_active": true, "kinetic_energy": "W 57%, S 29%"}, {"frequency_cm-1": 35, "symmetry": "A1 (∥ c)", "relative_intensity": 0, "raman_active": true, "kinetic_energy": "W 65%, S 27%"}, {"frequency_cm-1": 41, "symmetry": "A1 (∥ c)", "relative_intensity": 0, "raman_active": true, "kinetic_energy": "Mo 38%, S 34%, W 28%"}, {"frequency_cm-1": 285, "symmetry": "E (⊥ c)", "relative_intensity": 0, "raman_active": true, "kinetic_energy": "S 100%", "motion": "stretches Mo–S"}, {"frequency_cm-1": 296, "symmetry": "E (⊥ c)", "relative_intensity": 0, "raman_active": true, "kinetic_energy": "S 100%", "motion": "stretches W–S"}, {"frequency_cm-1": 297, "symmetry": "E (⊥ c)", "relative_intensity": 0, "raman_active": true, "kinetic_energy": "S 100%", "motion": "stretches W–S"}, {"frequency_cm-1": 356, "symmetry": "E (⊥ c)", "relative_intensity": 34, "raman_active": true, "kinetic_energy": "S 74%, W 26%", "motion": "stretches W–S"}, {"frequency_cm-1": 356, "symmetry": "E (⊥ c)", "relative_intensity": 0, "raman_active": true, "kinetic_energy": "S 74%, W 26%", "motion": "stretches W–S"}, {"frequency_cm-1": 385, "symmetry": "E (⊥ c)", "relative_intensity": 100, "raman_active": true, "kinetic_energy": "S 60%, Mo 40%", "motion": "stretches Mo–S"}, {"frequency_cm-1": 412, "symmetry": "A1 (∥ c)", "relative_intensity": 0, "raman_active": true, "kinetic_energy": "S 100%", "motion": "stretches Mo–S"}, {"frequency_cm-1": 422, "symmetry": "A1 (∥ c)", "relative_intensity": 0, "raman_active": true, "kinetic_energy": "S 100%", "motion": "stretches W–S"}, {"frequency_cm-1": 425, "symmetry": "A1 (∥ c)", "relative_intensity": 0, "raman_active": true, "kinetic_energy": "S 100%", "motion": "stretches W–S"}, {"frequency_cm-1": 439, "symmetry": "A1 (∥ c)", "relative_intensity": 8, "raman_active": true, "kinetic_energy": "S 74%, W 25%", "motion": "stretches W–S"}, {"frequency_cm-1": 441, "symmetry": "A1 (∥ c)", "relative_intensity": 0, "raman_active": true, "kinetic_energy": "S 75%, W 25%", "motion": "stretches W–S"}, {"frequency_cm-1": 473, "symmetry": "A1 (∥ c)", "relative_intensity": 8, "raman_active": true, "kinetic_energy": "S 60%, Mo 39%", "motion": "stretches Mo–S"}]}, "structure": {"cell": {"a": 3.17, "c": 19.295}, "sites": [["W", "1a", 0, 0, 0], ["W", "1b", "1/3", "2/3", 0.3237], ["Mo", "1a", 0, 0, 0.6467], ["S", "1a", 0, 0, 0.2427], ["S", "1a", 0, 0, 0.4047], ["S", "1b", "1/3", "2/3", 0.081], ["S", "1b", "1/3", "2/3", 0.566], ["S", "1b", "1/3", "2/3", 0.7274], ["S", "1b", "1/3", "2/3", 0.919]], "relaxed_in": "r²SCAN+rVV10", "starting_structure": "a calculated one from the Alexandria database"}, "ground_state": {"method": "r²SCAN+rVV10", "program": "dft", "energy_above_hull_meV_per_atom": 8, "magnetic_order": "none"}, "notes_on_the_results": {"notes": ["The Born charges, as means over directions and each element's atoms, are −0.36 for W, −0.70 for Mo and 0.24 for S. A line's dipole needn't follow from the mean Born charges, since their principal values run from −0.87 to −0.36 for Mo.", "The lowest vibration at Γ, at 5 cm⁻¹, is too near zero to tell whether the crystal would distort.", "In this method a strain lowers the structure's energy, so it is mechanically unstable, and these values are for it undistorted.", "The remaining notes are on the crystal's structure and ground state.", "At its size, the gap in r²SCAN+rVV10 is typically 20 to 40% too narrow, by our tests, and can be under half the real one."]}, "run_times": {"this_property": ["r²SCAN+rVV10 finite-difference Γ-point phonons with their ground state (9 atoms, 144 k-points): 51 s on 16 vCPUs (AMD EPYC).", "r²SCAN DFPT permittivity and Born charges with their ground state (9 atoms, 144 k-points, further k-points of its own for the field's response): 28 s on 16 vCPUs (AMD EPYC).", "Together these used 21 vCPU-minutes."]}}